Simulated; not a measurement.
{"formula": "EuPt4In", "space_group": "F-43m", "property": "relaxed structure and formation energy", "method": {"name": "r²SCAN", "program": "our DFT code", "known_error": "On alloys and other crystals with few anions or none in our tests, it missed measured formation enthalpies by 0.05 eV per atom and volumes by 1.5% on average. Its competing phases and elements may have used one too. Put on one zero, their energies agreed within 0.13 meV per atom in nine of ten, but about one magnetic run in fifty ended in another state."}, "notes": ["A learned potential took the relaxation's first steps, and DFT finished it. No distortion of lower symmetry was looked for, except any that an order of spins or orbitals brings, so the crystal may be unstable against one.", "The values with spin–orbit coupling rest on a further run, with no atom moved and the spins started along c. All the others leave it out. In our tests on six compounds, our DFT code and VASP differed by 0.01 eV per atom on average in the coupling's effect on the formation energy.", "The hull is built from a list of measured and predicted phases of these elements, in the same method. Most of those were relaxed by a learned potential and then loosely by DFT, which in a few left the potential's cell as it was.", "In our tests the cohesive energies of 22 transition metals missed by 0.4 eV per atom on average, and a compound carries its elements' errors in proportion.", "The states at the Fermi level are averaged over about 0.1 eV.", "The formation energy is relative to distorted bcc Eu (antiferromagnetic in r²SCAN), fcc Pt and tetragonal In.", "Our list of phases has no other structure of this formula, so none was compared.", "r²SCAN puts Eu's filled 4f levels too high, which narrows the gap of a compound of divalent Eu or closes it, and its volume can be 5% too small. It also binds trivalent Eu too weakly, by about 0.6 eV for each Eu atom beyond its usual error, in our test against measurement.", "r²SCAN can choose the wrong magnetic order in a metal."], "caution": "Some of these results are doubtful; see the notes after them.", "values": {"formation_energy_eV_per_atom": -0.784, "energy_above_hull_meV_per_atom": 13, "cohesive_energy_eV_per_atom": 5.33, "band_gap_eV": 0.0, "states_at_fermi_level_per_eV_per_atom": 0.58, "unenhanced_sommerfeld_coefficient_mJ_per_K2_per_mol_of_atoms": 1.37, "density_g_per_cm3": 15.6, "volume_Å3_per_atom": 18.58, "magnetic_order": "ferromagnetic", "kind_of_order_is_decided_in_this_method": true, "net_moment_μB_per_formula_unit": 6.68, "formation_energy_with_spin_orbit_eV_per_atom": -0.761, "band_gap_with_spin_orbit_eV": 0.0, "states_at_fermi_level_with_spin_orbit_per_eV_per_atom": 0.85, "dimensions_of_bonding": 3, "is_polar": false, "nearest_neighbours_Å": {"Pt–Pt": 2.69, "Eu–Pt": 3.17, "Pt–In": 3.17}, "neighbours": {"Eu": "12 Pt at 3.17 Å and 4 In at 3.31 Å", "Pt": "6 Pt (3 at 2.69 and 3 at 2.71 Å), 3 In at 3.17 Å and 3 Eu at 3.17 Å [icosahedron]", "In": "12 Pt at 3.17 Å and 4 Eu at 3.31 Å"}, "lowest_mixture_of_other_formulas": [{"formula": "Eu3Pt8In", "space_group": "R3m", "share_of_atoms": 0.5, "formation_energy_eV_per_atom": -0.927, "structure_is_by_analogy": true}, {"formula": "Pt3In2", "space_group": "P6_3/mmc", "share_of_atoms": 0.312, "formation_energy_eV_per_atom": -0.583, "structure_is_from": "the Materials Project"}, {"formula": "Eu2Pt7", "space_group": "P6_3/mmc", "share_of_atoms": 0.188, "formation_energy_eV_per_atom": -0.805, "structure_is_from": "OQMD"}], "energy_above_that_mixture_meV_per_atom": 13}, "structure": {"cell": {"a": 7.64}, "sites": [["Eu", "4a", 0, 0, 0], ["Pt", "16e", 0.6244, 0.6244, 0.6244], ["In", "4c", 0.25, 0.25, 0.25]], "relaxed_in": "r²SCAN", "before_relaxation": {"source": "a calculated one from the Materials Project", "space_group": "F-43m", "cell": {"a": 7.651}, "sites": [["Eu", "4a", 0, 0, 0], ["Pt", "16e", 0.6245, 0.6245, 0.6245], ["In", "4c", 0.25, 0.25, 0.25]]}}, "notes_on_the_results": {"notes": ["The relaxed crystal is itself among the listed phases, one from the Materials Project, and the Materials Project or the COD lists a sample in its space group.", "Spin–orbit coupling's change in the states at the Fermi level is so large that it may come from a sharp peak in the density of states, and is then unreliable."]}, "run_times": {"relaxation_and_ground_state": ["Our DFT code, r²SCAN single point, 6 runs (spin-polarised): from 9 s (6 atoms, 5×5×5 k-mesh) to 33 s (12 atoms, 216 k-points, light settings) on 4 vCPUs, summing to 96 s.", "Our DFT code, r²SCAN single point, 2 runs (12 atoms, spin-polarised): 14 s (256 k-points, light settings) and 21 s (512 k-points) on 16 vCPUs (AMD EPYC).", "Our DFT code, r²SCAN relaxation (6 atoms, 7×7×7 k-mesh, spin-polarised, 4 steps): 13 s on 4 vCPUs (Intel Xeon).", "Our DFT code, r²SCAN single point with band energies (6 atoms, 1,024 k-points, bands at 72 k-points, spin-polarised): 33 s on 4 vCPUs (AMD EPYC).", "Our DFT code, r²SCAN single point with density of states (6 atoms, 6×6×6 k-mesh, 12×12×12 k-mesh for the density of states, spin-polarised): 24 s on 4 vCPUs (AMD EPYC).", "Our DFT code, r²SCAN+SOC single point with density of states (6 atoms, 6×6×6 k-mesh, 12×12×12 k-mesh for the density of states): 95 s on 16 vCPUs (AMD EPYC).", "Together these used 46 vCPU-minutes."]}}